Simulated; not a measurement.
{"material": "amorphous SiO₂/largely crystalline HfO₂ with an oxide layer of 50% Gd and 50% Ta", "family": "dipole layers between amorphous silica and largely crystalline hafnia", "design": {"dopant": "Gd", "codopant": "Ta", "share": 50}, "added_cations_1e14_per_cm2": {"Gd": 3.63, "Ta": 3.63}, "method": "Learned potentials made this structure. NEP89 quenched the two films, and PET-MAD relaxed them, and then, with every mass set to 25 u, melted the middle of the stack at 5000 K, held it at 3200 K for 4.5 ps, cooled it to 1400 K in 9 ps and then to 100 K, and relaxed it. r²SCAN in VASP at 420 eV (PAW, Γ point, dipole correction) then relaxed it for up to 12 steps, towards 0.12 eV/Å. Atoms tagged 0 stayed where the potentials put them, and those tagged 2 moved as one body. A threshold shift is the vacuum step of a blank, which is the same stack with a layer of HfO₂, less this stack's. The learned potential is poor for open 4f shells, so it melted Y in place of Gd, and only the DFT relaxation tells the two apart. There Gd is trivalent, with its 4f electrons held in the core, so their levels are left out of the gap. Our DFT code has no PAW file of Eu, Gd or Yb with 4f in the core, so VASP calculated these cells. The undoped ones are our DFT code's.", "check_against_measurements": "This method missed its check: for six elements, differences between mean shifts were 0.32 V off, where 0.25 was allowed and predicting no change gives 0.44. That supports a large change's direction, and not its size. The other quantities are unchecked. Measured with Gd alone, in other stacks: about −0.35 V from a cap of unknown dose, though +0.11 V without the gate's silicon overlayer (Caraveo-Frescas et al., Applied Physics Letters, 2012).", "limits": "There is no silicon channel, gate metal or fixed charge, and the layer was put at the interface by hand. The potentials have no explicit long-range electrostatics. PET-MAD's energies favour large dipoles more than r²SCAN's do, so it probably exaggerates differences between layers. The slab's free faces can set its gap. The melt's height is fixed by an assumed volume for each oxide, which the added thickness mostly repeats.", "note": "This is one small glass. Its step scatters from glass to glass by 0.6 to 1.2 V, depending on the layer, so only the mean of many is a prediction. A state's shares are of its weight inside VASP's PAW spheres, and another division would give other shares.", "zero_of_the_shifts": "The blank only adds HfO₂ to HfO₂, which should shift nothing, yet its vacuum step lies 0.26 ± 0.05 V from that of the stack with no layer, for an unknown cause. So the zero of these shifts is unsure by about that much, and those from the blank were mostly more negative than the measured ones. This layer's mean shift is negative from the blank and positive from the stack with no layer, so the calculation doesn't show which way it moves a threshold.", "threshold_shift_of_all_cells_V": {"mean": -0.164, "standard_error": 0.07, "cells": 128, "mean_from_the_stack_with_no_layer": 0.1}, "r2SCAN": {"vacuum_step_hafnia_less_silica_eV": -0.822, "slab_gap_eV": 4.279, "highest_filled_state_shares": {"O": 0.93, "Si": 0.0, "Hf": 0.03, "Gd": 0.02, "Ta": 0.02}, "lowest_empty_state_shares": {"O": 0.28, "Si": 0.1, "Hf": 0.6, "Gd": 0.01, "Ta": 0.0}, "threshold_shift_V": -0.727, "largest_force_left_eV_per_angstrom": 0.45, "dopants": {"Gd": {"effective_coordination_number": 4.8, "oxygen_bond_angstrom": 2.275, "share_of_its_oxygens_on_Si": 0.11, "share_of_its_oxygens_on_Hf": 0.78}, "Ta": {"effective_coordination_number": 4.56, "oxygen_bond_angstrom": 1.916, "share_of_its_oxygens_on_Si": 0.37, "share_of_its_oxygens_on_Hf": 0.42}}, "Si_O_Si_bridges": 43, "oxygens_on_one_Si": 10, "O_O_bonds": 0}, "structure_from_the_learned_potentials": {"cell_angstrom": [10.5, 10.5, 30.0], "elements": "O O Si O O O O O O O Si O O O Si Si O O Si Si O O Si Si O O Si O Si Si O Si Si Si Si Si O Si Si O Si O Si O O O O O Si O O O O O O Si O O O O O O O Si O O Si O O O O O Hf O O Hf O O O O O Hf Hf Hf O Hf O O O O Hf O O O Hf O O Hf Hf O O O O O O O Hf O O O Hf Hf Hf O O O O O O O O Hf O O O Hf Hf Hf O Hf O Hf O O Hf O O O O Hf Hf Hf O O O O O Gd O Gd O Ta O Gd O O O O Ta Gd O Ta O O O Ta O O", "tags": "010111010010110100001001011111000111000000000101000011110111110111111000211212212211112222212211112211211212211121122121221121121222211211221221111111111111111111111111", "positions_angstrom": [[8.918, 8.432, 8.547], [4.058, 0.237, 12.891], [9.775, 1.052, 7.313], [8.559, 8.694, 11.17], [10.311, 7.254, 10.532], [6.014, 10.364, 11.123], [4.837, 8.443, 8.145], [7.565, 4.034, 12.322], [6.283, 1.078, 8.761], [0.777, 1.049, 6.726], [9.428, 7.49, 11.919], [5.702, 6.305, 5.716], [0.377, 9.904, 10.323], [4.902, 6.792, 10.145], [7.134, 6.383, 6.589], [2.495, 0.585, 13.162], [3.78, 4.45, 5.462], [2.109, 9.531, 5.601], [1.842, 8.138, 6.442], [5.511, 2.351, 8.115], [10.406, 8.121, 12.998], [2.535, 3.349, 7.415], [4.111, 5.93, 6.112], [9.184, 2.494, 9.835], [6.579, 3.515, 7.892], [1.634, 9.825, 13.691], [0.902, 1.043, 10.439], [3.889, 4.265, 12.162], [0.031, 9.522, 13.768], [9.727, 8.722, 9.978], [4.159, 5.885, 7.736], [8.142, 3.76, 7.614], [2.794, 3.078, 8.984], [0.652, 4.743, 14.102], [2.582, 4.963, 11.53], [3.779, 7.689, 10.919], [8.94, 2.442, 7.014], [2.239, 0.499, 6.299], [9.228, 8.556, 6.956], [8.087, 7.658, 6.187], [5.133, 6.892, 8.579], [8.111, 5.044, 6.589], [3.501, 2.99, 6.151], [4.367, 2.756, 9.184], [4.866, 2.257, 6.641], [1.811, 1.051, 11.794], [2.849, 6.98, 5.793], [5.724, 2.443, 11.26], [3.508, 9.333, 8.474], [3.264, 0.193, 7.58], [6.653, 6.576, 8.131], [2.259, 8.384, 8.011], [9.755, 3.982, 13.642], [2.673, 6.601, 11.308], [1.444, 4.854, 12.687], [5.245, 9.78, 12.425], [0.204, 7.961, 6.499], [2.347, 4.254, 10.049], [8.0, 1.685, 10.542], [8.618, 6.326, 12.688], [8.923, 8.684, 17.372], [2.506, 1.626, 14.394], [8.663, 4.085, 9.125], [6.443, 1.26, 10.433], [3.405, 9.098, 10.117], [10.439, 2.399, 10.818], [8.412, 4.882, 13.404], [1.949, 1.712, 9.357], [1.375, 3.881, 15.267], [9.102, 10.183, 6.704], [2.8, 1.732, 5.368], [9.939, 0.973, 8.933], [10.427, 8.034, 24.205], [5.205, 0.028, 21.044], [1.779, 2.774, 20.097], [6.927, 2.786, 24.208], [7.219, 7.612, 19.36], [1.68, 4.079, 24.579], [3.427, 1.31, 22.818], [6.767, 2.976, 17.031], [10.425, 9.285, 22.622], [3.427, 2.784, 24.205], [6.818, 9.223, 17.012], [0.035, 9.298, 20.513], [10.112, 7.482, 19.85], [8.692, 6.218, 19.24], [8.677, 1.64, 24.632], [3.427, 6.561, 22.82], [6.928, 6.56, 22.819], [8.676, 9.329, 24.579], [8.677, 5.448, 23.107], [8.904, 2.604, 20.298], [10.428, 6.563, 22.816], [1.676, 1.638, 24.63], [1.763, 1.148, 18.839], [0.384, 2.068, 17.665], [5.05, 8.066, 17.74], [10.44, 3.725, 20.515], [3.427, 8.034, 24.207], [5.177, 1.638, 24.631], [4.865, 2.794, 19.707], [9.427, 0.093, 13.329], [10.426, 1.312, 22.819], [5.195, 10.335, 16.391], [6.856, 7.66, 15.581], [5.178, 6.888, 24.631], [1.485, 6.449, 19.261], [6.926, 9.284, 22.623], [10.426, 4.035, 22.625], [8.655, 10.007, 20.936], [6.77, 9.333, 20.422], [9.957, 0.011, 16.878], [6.928, 8.033, 24.206], [3.389, 5.62, 19.029], [1.7, 0.081, 20.933], [5.173, 4.079, 24.58], [8.674, 4.08, 24.581], [5.46, 5.568, 16.913], [6.927, 1.311, 22.82], [5.179, 5.189, 20.941], [8.679, 6.888, 24.632], [5.177, 0.198, 23.107], [6.972, 5.039, 18.841], [10.481, 5.04, 18.983], [3.427, 4.035, 22.622], [3.508, 4.086, 20.45], [5.323, 6.51, 18.953], [1.676, 0.199, 23.104], [8.696, 5.183, 20.969], [5.177, 5.449, 23.107], [5.176, 9.328, 24.58], [8.676, 0.2, 23.106], [6.927, 4.033, 22.624], [3.43, 10.401, 18.761], [3.54, 9.382, 20.52], [1.675, 9.329, 24.578], [1.677, 5.232, 21.002], [1.241, 7.288, 17.4], [3.427, 9.283, 22.622], [10.427, 2.784, 24.208], [10.096, 7.256, 16.327], [1.676, 5.449, 23.107], [1.676, 6.888, 24.632], [0.13, 10.346, 18.843], [10.256, 1.506, 15.378], [5.98, 2.622, 14.044], [1.984, 8.118, 20.219], [3.405, 9.118, 16.656], [4.57, 8.264, 12.218], [6.933, 3.506, 20.474], [6.266, 9.28, 13.563], [1.537, 2.121, 15.994], [4.971, 7.998, 20.401], [8.275, 1.512, 14.414], [5.72, 5.744, 13.42], [7.723, 4.823, 14.891], [2.972, 2.209, 17.345], [8.715, 5.912, 17.166], [5.683, 3.76, 12.685], [5.141, 1.53, 17.797], [1.622, 0.081, 16.676], [5.633, 7.476, 14.198], [8.0, 0.276, 16.164], [0.174, 6.112, 14.81], [10.322, 9.07, 15.35], [7.068, 4.769, 16.728], [4.039, 7.785, 14.987], [6.638, 10.382, 18.725]]}, "structure_after_r2SCAN": {"cell_angstrom": [10.5, 10.5, 30.0], "elements": "O O Si O O O O O O O Si O O O Si Si O O Si Si O O Si Si O O Si O Si Si O Si Si Si Si Si O Si Si O Si O Si O O O O O Si O O O O O O Si O O O O O O O Si O O Si O O O O O Hf O O Hf O O O O O Hf Hf Hf O Hf O O O O Hf O O O Hf O O Hf Hf O O O O O O O Hf O O O Hf Hf Hf O O O O O O O O Hf O O O Hf Hf Hf O Hf O Hf O O Hf O O O O Hf Hf Hf O O O O O Gd O Gd O Ta O Gd O O O O Ta Gd O Ta O O O Ta O O", "tags": "010111010010110100001001011111000111000000000101000011110111110111111000211212212211112222212211112211211212211121122121221121121222211211221221111111111111111111111111", "positions_angstrom": [[8.918, 8.432, 8.547], [4.3, 0.242, 12.713], [9.775, 1.052, 7.313], [8.682, 8.509, 11.218], [10.467, 7.205, 10.418], [6.192, 10.291, 11.002], [4.837, 8.443, 8.145], [7.74, 3.549, 12.814], [6.283, 1.078, 8.761], [0.777, 1.049, 6.726], [9.629, 7.288, 11.848], [5.702, 6.305, 5.716], [0.398, 9.879, 10.283], [4.899, 6.79, 10.138], [7.134, 6.383, 6.589], [2.735, 0.468, 13.019], [3.78, 4.45, 5.462], [2.109, 9.531, 5.601], [1.842, 8.138, 6.442], [5.511, 2.351, 8.115], [10.558, 7.895, 12.997], [2.535, 3.349, 7.415], [4.111, 5.93, 6.112], [9.232, 2.465, 9.819], [6.579, 3.515, 7.892], [2.021, 9.569, 13.427], [0.948, 1.006, 10.443], [4.006, 4.47, 12.003], [0.425, 9.316, 13.66], [9.777, 8.663, 9.966], [4.159, 5.885, 7.736], [8.142, 3.76, 7.614], [2.794, 3.078, 8.984], [0.932, 4.698, 14.113], [2.621, 5.038, 11.442], [3.811, 7.722, 10.923], [8.94, 2.442, 7.014], [2.239, 0.499, 6.299], [9.228, 8.556, 6.956], [8.087, 7.658, 6.187], [5.133, 6.892, 8.579], [8.111, 5.044, 6.589], [3.501, 2.99, 6.151], [4.367, 2.756, 9.184], [4.866, 2.257, 6.641], [1.93, 1.0, 11.739], [2.849, 6.98, 5.793], [5.771, 2.402, 11.347], [3.508, 9.333, 8.474], [3.264, 0.193, 7.58], [6.653, 6.576, 8.131], [2.259, 8.384, 8.011], [10.01, 3.859, 13.851], [2.654, 6.676, 11.262], [1.494, 4.829, 12.589], [5.442, 9.717, 12.308], [0.204, 7.961, 6.499], [2.342, 4.284, 10.001], [8.025, 1.708, 10.514], [8.922, 5.964, 12.464], [9.406, 8.743, 17.336], [2.774, 1.472, 14.268], [8.663, 4.085, 9.125], [6.472, 1.277, 10.436], [3.431, 9.128, 10.114], [10.46, 2.337, 10.851], [8.637, 4.722, 13.493], [1.94, 1.717, 9.335], [1.848, 3.857, 15.146], [9.102, 10.183, 6.704], [2.8, 1.732, 5.368], [9.939, 0.973, 8.933], [10.982, 8.097, 24.181], [5.756, 0.132, 21.022], [2.298, 2.879, 20.009], [7.481, 2.849, 24.183], [7.768, 7.65, 19.54], [2.234, 4.142, 24.555], [3.981, 1.374, 22.794], [7.273, 3.052, 17.088], [10.98, 9.348, 22.597], [3.982, 2.848, 24.181], [7.318, 9.325, 16.913], [0.571, 9.396, 20.484], [10.654, 7.566, 19.872], [9.232, 6.296, 19.29], [9.232, 1.703, 24.607], [3.981, 6.625, 22.795], [7.483, 6.624, 22.795], [9.23, 9.392, 24.555], [9.232, 5.512, 23.082], [9.497, 2.678, 20.204], [10.982, 6.626, 22.791], [2.23, 1.701, 24.605], [2.245, 1.231, 18.791], [0.863, 2.073, 17.55], [5.688, 8.157, 17.751], [10.987, 3.827, 20.503], [3.982, 8.098, 24.182], [5.731, 1.702, 24.607], [5.343, 2.895, 19.68], [9.945, -0.02, 13.16], [10.981, 1.375, 22.795], [5.68, 10.381, 16.324], [7.317, 7.758, 15.482], [5.732, 6.952, 24.607], [2.011, 6.55, 19.253], [7.481, 9.347, 22.599], [10.981, 4.099, 22.601], [9.201, 10.111, 20.921], [7.319, 9.44, 20.393], [10.458, 0.046, 16.813], [7.483, 8.097, 24.182], [3.918, 5.743, 19.05], [2.222, 0.18, 20.911], [5.727, 4.143, 24.556], [9.228, 4.144, 24.557], [5.918, 5.66, 17.021], [7.482, 1.375, 22.795], [5.702, 5.275, 20.936], [9.234, 6.951, 24.607], [5.731, 0.262, 23.082], [7.498, 5.143, 18.903], [11.015, 5.143, 18.984], [3.981, 4.098, 22.597], [4.029, 4.196, 20.434], [5.865, 6.615, 19.017], [2.23, 0.262, 23.08], [9.265, 5.225, 20.976], [5.731, 5.512, 23.083], [5.731, 9.392, 24.555], [9.23, 0.263, 23.082], [7.481, 4.097, 22.599], [3.935, 10.513, 18.743], [4.067, 9.518, 20.512], [2.23, 9.392, 24.553], [2.215, 5.322, 20.988], [1.701, 7.323, 17.388], [3.982, 9.346, 22.598], [10.982, 2.848, 24.183], [10.551, 7.288, 16.332], [2.231, 5.512, 23.083], [2.23, 6.952, 24.607], [0.654, 10.392, 18.792], [10.774, 1.453, 15.285], [5.324, 3.044, 14.222], [2.533, 8.254, 20.125], [3.9, 9.118, 16.698], [4.686, 8.248, 12.183], [7.475, 3.509, 20.451], [6.508, 9.263, 13.426], [2.056, 2.114, 15.916], [5.471, 8.135, 20.373], [8.955, 1.519, 14.186], [6.087, 5.799, 13.255], [8.037, 5.038, 14.966], [3.45, 2.254, 17.279], [9.186, 6.01, 17.224], [5.68, 3.858, 12.726], [5.628, 1.612, 17.754], [2.118, 0.084, 16.634], [6.033, 7.493, 14.164], [8.523, 0.318, 16.03], [0.515, 6.06, 14.854], [10.794, 9.045, 15.282], [7.529, 4.863, 16.823], [4.469, 7.748, 15.022], [7.184, 10.424, 18.663]]}, "run_times": ["melt and quench of 2 cells with the learned potential PET-MAD, 64 runs (168 atoms): 2,312 to 5,656 s each on 4 vCPUs (AMD EPYC, Intel Xeon).", "r²SCAN relaxation in VASP, 128 runs (168 atoms): 1,260 to 5,704 s each on 16 vCPUs (AMD EPYC, Intel Xeon).", "HSE06 single point in VASP, 4 runs (168 atoms): 2,047 to 4,325 s each on 16 vCPUs (AMD EPYC)."]}